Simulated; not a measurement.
{"material": "monolayer MoSSe (S side down) on Sn(101)", "family": "contacts to monolayer semiconductors", "design": {"channel": "S-down-MoSSe", "contact": "Sn", "face": "(101)"}, "system": "monolayer MoSSe (S side down) on Sn(101)", "channel": "MoSSe (S side down)", "contact": "Sn", "contact_structure": "white tin", "contact_face": "(101)", "method": "One unstrained sheet on a slab of the contact, relaxed in r²SCAN+rVV10 by our DFT code, with 0.1 eV of Gaussian smearing, from a structure that the learned potential PET-MAD had chosen and relaxed. The free sheet's HSE06 band edges, with spin–orbit shifts from r²SCAN in VASP, are placed by the electrostatic potential at the sheet's innermost atoms. The values are the cells' weighted mean.", "check_against_measurements": {"summary": "Against published spectra of 18 monolayers on clean conductors (such as those of Bruix et al.), hole barriers were 0.20 eV off (root mean square, and 0.64 at worst), and the change from one channel to another 0.13 eV off, while three monolayer transistors' electron barriers (Xing et al. and Liu et al.) were 0.16 to 0.63 eV under the calculated ones. The change from one contact to another is much less sure: in those spectra it was 0.23 eV off, no better than predicting no change (0.20), and in devices, mostly of thicker flakes that were calculated as one sheet, it was 0.34 eV off against 0.42, a gain that rests on one laboratory's series, with only 5 of 14 large calculated changes measured at half their size or more. One more measured contact gave no result, as its relaxation didn't settle. A later comparison, with one spectrum each of MoSSe, WSSe, PtTe₂, phosphorene, arsenene and PbI₂ (such as that of Sakano et al.), was worse: their hole barriers were 0.38 eV off (0.73 for phosphorene), and a change of channel 0.41 eV, against 0.73 for predicting none. Beyond those, only the dichalcogenides of Mo and W, PtSe₂, InSe and GaSe were compared. The other properties, the metallic compounds and most of the other contacts weren't.", "properties": {"electron barrier": {"bar": "missed, with an error of 0.23 eV in a change of contact in spectra, against 0.20 for predicting no change, though it met the bar in devices and, over all the spectra, for a change of channel", "least_change_taken_as_resolved": "0.45 eV"}, "hole barrier": {"bar": "missed, with an error of 0.23 eV in a change of contact in spectra, against 0.20 for predicting no change, though it met the bar in devices and, over all the spectra, for a change of channel", "least_change_taken_as_resolved": "0.45 eV"}}, "failed": {"a barrier's change between two contacts, against spectra": "an error in a change of 0.23 eV, against a bar of 0.40 and 0.20 for predicting no change, though it beat that against devices"}}, "limits": "This is an ideal, clean and static contact to an undoped sheet, unlike a metal that is evaporated straight onto one. The free sheet's edges are moved rigidly, which leaves out the contact's screening of the gap and the mixing of their states. Barriers read from transistors can be far lower. Only pure Fe, Co and Ni have spin, and no charge density wave is looked for, though a contact's free top layer can relax into one. The sheet can shift one thin slab's work function by up to about 0.3 eV.", "notes": ["its edges are moved with the potential at its middle, so once carriers enter a band that lies on one side, the barriers can be off by about 0.3 eV"], "definitions": "The electron barrier is the sheet's conduction edge less the Fermi level, and the hole barrier the Fermi level less its valence edge. The spacing is between the two facing planes of atoms. The work of separation parts the two without letting either relax.", "free_sheet": {"structure": "Janus 2H", "lattice_A": [3.237, 3.237], "ionisation_energy_eV": 6.376, "electron_affinity_eV": 4.429}, "values": {"electron_barrier_eV": 0.395, "hole_barrier_eV": 1.552, "work_function_of_slab_underside_eV": 4.397, "vacuum_level_change_on_adding_sheet_eV": -0.291, "rigid_work_of_separation_J_per_m2": 0.404, "spacing_between_outer_planes_A": 2.936}, "cells": [{"contact_thickness": "8 planes", "contact_strains": [-0.0274, -0.0421], "area_A2": 36.29, "weight": 0.5, "values": {"electron_barrier_eV": 0.391, "hole_barrier_eV": 1.556, "work_function_of_slab_underside_eV": 4.359, "vacuum_level_change_on_adding_sheet_eV": -0.257, "rigid_work_of_separation_J_per_m2": 0.433, "spacing_between_outer_planes_A": 2.865}, "largest_force_eV_per_A": 0.03, "structure_from_learned_potential": {"cell_A": [[0.0, 5.606, 0.0], [-6.473, 0.0, 0.0], [0.0, 0.0, 29.699]], "symbols": ["Mo", "S", "Se", "Mo", "S", "Se", "Mo", "S", "Se", "Mo", "S", "Se", "Sn", "Sn", "Sn", "Sn", "Sn", "Sn", "Sn", "Sn", "Sn", "Sn", "Sn", "Sn", "Sn", "Sn", "Sn", "Sn"], "positions_A": [[-7.275, 4.235, 21.012], [-7.281, 6.104, 19.498], [-7.286, 6.105, 22.696], [-8.909, 7.037, 21.012], [-8.903, 8.91, 19.5], [-8.9, 8.907, 22.695], [-4.052, 4.236, 21.012], [-4.052, 6.103, 19.481], [-4.049, 6.104, 22.698], [-5.665, 7.041, 21.012], [-5.659, 8.907, 19.476], [-5.665, 8.906, 22.699], [-0.06, -0.006, 16.552], [-3.336, 2.809, 16.635], [-3.71, -0.008, 15.689], [-0.542, 2.786, 15.672], [-1.466, 5.605, 13.726], [-4.703, 2.802, 13.726], [-5.07, 5.605, 12.832], [-1.834, 2.802, 12.832], [-2.933, 5.604, 10.741], [-6.17, 2.801, 10.741], [-0.064, 5.604, 9.816], [-3.3, 2.801, 9.816], [-4.4, 5.603, 7.84], [-1.163, 2.8, 7.84], [-1.53, 5.603, 7.0], [-4.767, 2.8, 7.0]]}, "structure_after_dft": {"cell_A": [[0.0, 5.606, 0.0], [-6.473, 0.0, 0.0], [0.0, 0.0, 29.699]], "symbols": ["Mo", "S", "Se", "Mo", "S", "Se", "Mo", "S", "Se", "Mo", "S", "Se", "Sn", "Sn", "Sn", "Sn", "Sn", "Sn", "Sn", "Sn", "Sn", "Sn", "Sn", "Sn", "Sn", "Sn", "Sn", "Sn"], "positions_A": [[-7.238, 4.424, 20.942], [-7.24, 6.282, 19.413], [-7.238, 6.294, 22.629], [-8.86, 7.228, 20.933], [-8.858, 9.093, 19.406], [-8.861, 9.094, 22.63], [-4.002, 4.42, 20.93], [-4.005, 6.296, 19.401], [-4.007, 6.294, 22.621], [-5.625, 7.229, 20.927], [-5.619, 9.101, 19.395], [-5.617, 9.094, 22.626], [-0.05, -0.01, 16.476], [-3.442, 2.774, 16.602], [-3.71, -0.044, 15.652], [-0.611, 2.79, 15.686], [-1.466, 5.605, 13.724], [-4.703, 2.802, 13.724], [-5.07, 5.605, 12.892], [-1.834, 2.802, 12.892], [-2.933, 5.604, 10.798], [-6.17, 2.801, 10.798], [-0.064, 5.604, 9.948], [-3.3, 2.801, 9.948], [-4.4, 5.603, 7.982], [-1.163, 2.8, 7.982], [-1.53, 5.603, 7.176], [-4.767, 2.8, 7.176]]}}, {"contact_thickness": "10 planes", "contact_strains": [-0.0274, -0.0421], "area_A2": 36.29, "weight": 0.5, "values": {"electron_barrier_eV": 0.399, "hole_barrier_eV": 1.548, "work_function_of_slab_underside_eV": 4.435, "vacuum_level_change_on_adding_sheet_eV": -0.325, "rigid_work_of_separation_J_per_m2": 0.375, "spacing_between_outer_planes_A": 3.007}, "largest_force_eV_per_A": 0.034, "structure_from_learned_potential": {"cell_A": [[0.0, 5.606, 0.0], [-6.473, 0.0, 0.0], [0.0, 0.0, 32.582]], "symbols": ["Mo", "S", "Se", "Mo", "S", "Se", "Mo", "S", "Se", "Mo", "S", "Se", "Sn", "Sn", "Sn", "Sn", "Sn", "Sn", "Sn", "Sn", "Sn", "Sn", "Sn", "Sn", "Sn", "Sn", "Sn", "Sn", "Sn", "Sn", "Sn", "Sn"], "positions_A": [[-5.639, 1.385, 23.895], [-5.634, 3.25, 22.358], [-5.641, 3.25, 25.582], [-7.251, 4.184, 23.894], [-7.255, 6.054, 22.382], [-7.261, 6.054, 25.579], [-2.41, 1.381, 23.895], [-2.406, 3.253, 22.382], [-2.402, 3.251, 25.579], [-4.027, 4.186, 23.896], [-4.027, 6.052, 22.365], [-4.024, 6.054, 25.581], [-0.052, -0.006, 19.454], [-3.317, 2.81, 19.542], [-3.688, -0.007, 18.611], [-0.523, 2.786, 18.58], [-1.466, 5.605, 16.62], [-4.703, 2.802, 16.62], [-5.07, 5.605, 15.732], [-1.834, 2.802, 15.732], [-2.933, 5.604, 13.691], [-6.17, 2.801, 13.691], [-0.064, 5.604, 12.796], [-3.3, 2.801, 12.796], [-4.4, 5.603, 10.723], [-1.163, 2.8, 10.723], [-1.53, 5.603, 9.836], [-4.767, 2.8, 9.836], [-5.866, 5.602, 7.844], [-2.629, 2.799, 7.844], [-2.996, 5.602, 7.0], [-6.233, 2.799, 7.0]]}, "structure_after_dft": {"cell_A": [[0.0, 5.606, 0.0], [-6.473, 0.0, 0.0], [0.0, 0.0, 32.582]], "symbols": ["Mo", "S", "Se", "Mo", "S", "Se", "Mo", "S", "Se", "Mo", "S", "Se", "Sn", "Sn", "Sn", "Sn", "Sn", "Sn", "Sn", "Sn", "Sn", "Sn", "Sn", "Sn", "Sn", "Sn", "Sn", "Sn", "Sn", "Sn", "Sn", "Sn"], "positions_A": [[-5.641, 1.408, 23.924], [-5.641, 3.277, 22.392], [-5.635, 3.274, 25.622], [-7.255, 4.212, 23.937], [-7.261, 6.075, 22.413], [-7.257, 6.081, 25.625], [-2.406, 1.406, 23.93], [-2.399, 3.275, 22.403], [-2.406, 3.275, 25.622], [-4.022, 4.209, 23.922], [-4.024, 6.078, 22.39], [-4.024, 6.077, 25.619], [-0.107, -0.026, 19.353], [-3.431, 2.776, 19.431], [-3.756, -0.033, 18.51], [-0.601, 2.776, 18.512], [-1.466, 5.605, 16.571], [-4.703, 2.802, 16.571], [-5.07, 5.605, 15.678], [-1.834, 2.802, 15.678], [-2.933, 5.604, 13.63], [-6.17, 2.801, 13.63], [-0.064, 5.604, 12.813], [-3.3, 2.801, 12.813], [-4.4, 5.603, 10.74], [-1.163, 2.8, 10.74], [-1.53, 5.603, 9.876], [-4.767, 2.8, 9.876], [-5.866, 5.602, 7.894], [-2.629, 2.799, 7.894], [-2.996, 5.602, 7.055], [-6.233, 2.799, 7.055]]}}], "notes_on_the_results": {"notes": ["the sheet is polar, so its ionisation energy and affinity are those of the side that faces the contact; on the free sheet's far side the vacuum level differs from that side's by −0.74 eV, in r²SCAN"]}, "run_times": ["starting structure from the learned potential PET-MAD, 2 runs (28 to 32 atoms): 26 to 27 s each on 16 vCPUs (AMD EPYC).", "r²SCAN+rVV10 relaxation in our DFT code, 2 runs (28 to 32 atoms): 92 to 119 s each on 16 vCPUs (AMD EPYC).", "r²SCAN+rVV10 single point in our DFT code, 2 runs (28 to 32 atoms): 38 to 66 s each on 16 vCPUs (AMD EPYC).", "r²SCAN+rVV10 single points on the whole and its two parts in our DFT code, 2 runs (28 to 32 atoms): 54 to 59 s each on 16 vCPUs (AMD EPYC)."]}